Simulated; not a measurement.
{"formula": "AlCrNbO6", "space_group": "P4_2nm", "property": "refractive index and optical absorption", "method": {"name": "r²SCAN+U by independent particles, moved to HSE06's gap, without excitons, local fields, phonons or spin–orbit coupling", "program": "dft", "known_error": "We have no test on magnets, and in our tests on 54 other crystals with direct gaps over 1.2 eV, it missed the refractive index measured below the gap by 3% on average."}, "notes": ["HSE06 can hold up moments and open a false gap in a compound that is really a metal, as many with one d electron or a mixed valence are.", "The onsets share the error of HSE06's gap. In our tests on 44 magnetic insulators of 3d metals, HSE06 missed the measured gap, mostly an edge of absorption, by 0.7 eV on average, and was usually too wide.", "Coordinates of k are in the reciprocal axes of the conventional cell.", "The remaining notes are on the crystal's structure and ground state.", "r²SCAN+U can choose the wrong magnetic order, or give one to a crystal that really has none."], "caution": "Some of these results are doubtful; see the notes after them.", "structure": {"cell": {"a": 4.517, "c": 8.835}, "sites": [["Al", "2a", 0, 0, 0], ["Cr", "2a", 0, 0, 0.3311], ["Nb", "2a", 0, 0, 0.6613], ["O", "4c", 0.1901, 0.1901, 0.1656], ["O", "4c", 0.2021, 0.2021, 0.8377], ["O", "4c", 0.2031, 0.2031, 0.4977]], "relaxed_in": "r²SCAN+U (U = 1 eV on Cr)", "starting_structure": "a calculated one from the Alexandria database"}, "values": {"refractive_index_at_long_wavelengths": 2.5, "electronic_permittivity": 6.26, "refractive_index_at_589_nm": 2.89, "refractive_index_at_589_nm_by_polarisation": {"across c": 2.79, "along c": 3.09}, "birefringence_at_long_wavelengths": 0.01, "birefringence_at_589_nm": 0.309, "abbe_number": null, "onset_of_direct_absorption_at_1_per_μm_eV": 1.67, "onset_above_band_gap_eV": 0.02, "onset_of_direct_absorption_at_10_per_μm_eV": 2.12, "direct_absorption_at_589_nm_per_μm": 9.1, "efficiency_of_an_ideal_solar_cell_0.5_μm_thick_by_direct_absorption_percent": 28.9}, "ground_state": {"method": "r²SCAN+U", "program": "dft", "energy_above_hull_meV_per_atom": 71, "magnetic_order": "ferromagnetic"}, "notes_on_the_results": {"notes": ["Every transition is moved up by 1.21 eV, which makes the least direct gap 1.66 eV, as in HSE06. That is also its band gap, to within 0.02 eV.", "The transition across r²SCAN+U's least direct gap, at a point near k = (0, 0, 0.42), is weak: its Kane energy 2|p|²/m is 0.07 eV, as a mean over polarisations (0.10 across c and 0.00 along c). That is summed over the 2 transitions within about 0.03 eV of the lowest. No transition at that point up to 3.0 eV higher has a mean Kane energy of 1 eV.", "Some polarisation reaches 1 per μm at 1.66 eV, and at 1.75 eV all of them do, a spread of 0.09 eV. By axis, it is first reached at 1.66 eV across c and 1.75 eV along c.", "Up to 9 eV, the mean ε₂, smoothed by 0.1 eV, has peaks of 4.0 at 2.7 eV and 7.2 at 6.3 eV.", "Light of 589 nm lies above the direct gap, so the index there is the real part of a complex one, which we haven't tested and which can change fast with the wavelength. The mean index doesn't rise from 656 nm to 486, where it is 2.82 and 2.73, so it has no Abbe number.", "Sunlight (AM1.5G) offers 24.1 mA/cm² above the band gap of 1.65 eV, of which a film 500 nm thick on a mirror, with no reflection at its front, absorbs 23.3. With only the radiative loss of a perfect absorber with that gap, a film's efficiency would be 28.9%. That is as uncertain as the absorption near the edge.", "The shift exceeds the gap that it corrects, so the strength of the absorption near the edge is uncertain. Where that absorption is strong, the index is uncertain too, even at long wavelengths. In a magnet one shift for all transitions is crude, and those within an ion's own shell, which colour many such crystals, are missing.", "The remaining notes are on the crystal's structure and ground state.", "In our tests on oxides of tetravalent or pentavalent Cr, so narrow a gap in r²SCAN with a U was typically a quarter of HSE06's. So it may be several times too narrow, though the only one that we could set against measurement was too wide."]}, "run_times": {"this_property": ["HSE06 single point with band energies (18 atoms, 75 k-points, bands at 5 k-points, spin-polarised): 43 s on 16 vCPUs (AMD EPYC).", "r²SCAN+U single point with independent-particle optics (18 atoms, 256 k-points, 133 bands, k·p interpolation between the k-points, spin-polarised): 47 s on 16 vCPUs (AMD EPYC).", "r²SCAN+U single point with independent-particle optics (18 atoms, 256 k-points, 1 k-point for the optics, 41 empty bands, spin-polarised): 33 s on 16 vCPUs (AMD EPYC).", "Together these used 33 vCPU-minutes."]}}